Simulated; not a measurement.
{"formula": "SrNbF7", "space_group": "P2_1/m", "property": "Bader charges", "method": {"name": "r²SCAN, with Bader's analysis of the density", "program": "our DFT code", "known_error": "In our tests on over 100 crystals, our DFT code's and VASP's mean charges of an element differed by 0.01 e in the median, and by about 0.3 e at most, in perchlorates, where our DFT code's match a calculation with all the electrons."}, "notes": ["Sites are numbered by element in the order of the structure's list, and are given only where an element's atoms differ by 0.05 e or more.", "A Bader charge is not an oxidation state: in a salt it's usually smaller, and in an alloy it also counts how the atoms share the space.", "Our own script averages the atoms' charges, and gives any maximum of the density on a bond between two like atoms of a non-metal or metalloid to those atoms.", "The remaining notes are on the crystal's structure and ground state.", "The gap of a halide in r²SCAN is typically 25 to 35% too narrow, by our tests."], "values": {"mean_charges_e": {"Sr": 1.78, "Nb": 3.16, "F": -0.71}, "charges_of_unlike_sites_e": {"F1": -0.68, "F2": -0.72, "F3": -0.7, "F4": -0.74, "F5": -0.68}, "mean_basin_volumes_Å3": {"Sr": 16.3, "Nb": 8.4, "F": 13.3}}, "structure": {"cell": {"a": 4.872, "b": 7.216, "c": 6.716, "beta": 94.32}, "sites": [["Sr", "2e", 0.0312, 0.25, 0.3193], ["Nb", "2e", 0.4642, 0.25, 0.783], ["F", "2e", 0.1667, 0.25, 0.9546], ["F", "2e", 0.5812, 0.25, 0.5055], ["F", "2e", 0.6491, 0.25, 0.0525], ["F", "4f", 0.1908, 0.0756, 0.6418], ["F", "4f", 0.325, 0.5267, 0.2153]], "relaxed_in": "r²SCAN", "starting_structure": "a calculated one from the Open Quantum Materials Database"}, "ground_state": {"method": "r²SCAN", "program": "our DFT code", "energy_above_hull_meV_per_atom": 0, "magnetic_order": "none"}, "run_times": {"this_property": ["Our DFT code, r²SCAN single point with Bader charges (18 atoms, 168 k-points): 10 s on 16 vCPUs (AMD EPYC)."]}}